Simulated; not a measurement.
{"formula": "Mn2NiAl", "space_group": "I-4m2", "property": "magnetic moments under pressure", "method": {"name": "r²SCAN, from cells of slightly less and more volume with the shape and atoms relaxed, at 0 K", "program": "our DFT code", "known_error": "In our tests of r²SCAN on three strongly magnetic metals, the net moment's fall with pressure was within 12% of the measured one in two of them, but three times too small in YFe₂, and in 29 crystals whose d ln m/d ln V was 1 or more, another meta-GGA found no magnetic order in half, and typically differed by a factor of two in the rest."}, "notes": ["r²SCAN can give V, Cr or Mn moments that are too large, or that the real metal lacks, and may then make it far too soft. In one test, on ten metals in which a third or more of the atoms were of those elements and had at least 1 μB, three bulk moduli were 24 to 43% below the measured ones, and the rest within 18%.", "The remaining notes are on the crystal's structure and ground state.", "r²SCAN can give a metal moments that are too large, or that the real one lacks, and can choose the wrong order.", "r²SCAN's large moments on Mn made several metals' volumes over 5% too large in our tests."], "values": {"log_moment_slope_with_log_volume": 1.05, "hydrostatic_bulk_modulus_GPa": 112}, "structure": {"cell": {"a": 3.851, "c": 6.821}, "sites": [["Mn", "2a", 0, 0, 0], ["Mn", "2c", 0, 0.5, 0.25], ["Ni", "2b", 0, 0, 0.5], ["Al", "2d", 0, 0.5, 0.75]], "relaxed_in": "r²SCAN", "starting_structure": "a calculated one from the Alexandria database"}, "ground_state": {"method": "r²SCAN", "program": "our DFT code", "energy_above_hull_meV_per_atom": 31, "magnetic_order": "ferrimagnetic"}, "repeats": [{"of": "a calculation under pressure", "report": ["This is VASP's calculation of the response to pressure, in r²SCAN, after the crystal was relaxed again.", "Under pressure: with 2% less and more volume (steps of 0.02 in ln V), and the shape and atoms relaxed, in the same magnetic order, the pressure changes by +2.39 and −2.06 GPa, which is a bulk modulus of 111 GPa.", "The integral of the spin density's size, which is 1.87 μB per atom, changes by −2.14% when squeezed and by +2.06% when stretched, so d ln m/d ln V is 1.05. The net moment changes by +0.035 and −0.060 μB per formula unit.", "To allow for noise, this repeat takes a kink 1.5 times as large as a first run would. It may leave a strained cell's shape less fully relaxed."], "run_times": {"this_calculation": ["The learned potential PET-OMat, finite-difference Hessian to precondition DFT's relaxation, 4 runs (4 atoms): 1 to 12 s each on 4 vCPUs (AMD EPYC), summing to 15 s."]}}], "notes_on_the_results": {"notes": ["With 2% less and more volume (steps of 0.02 in ln V), and the shape and atoms relaxed, in the same magnetic order, the pressure changes by +2.41 and −2.08 GPa, which is a bulk modulus of 112 GPa. Each 1% of volume changes a by 0.37% and c by 0.26%.", "The integral of the spin density's size, which is 1.87 μB per atom, changes by −2.13% when squeezed and by +2.06% when stretched, so d ln m/d ln V is 1.05. The net moment changes by +0.035 and −0.061 μB per formula unit.", "The remaining notes are on the crystal's structure and ground state.", "The crystal lies 31 meV per atom above another structure of this formula, one from our own calculations in space group P4/nmm."]}, "run_times": {"this_property": ["Our DFT code, r²SCAN relaxation in a fixed cell, 7 runs (4 atoms, 4,500 k-points, spin-polarised, 1 step): 9 to 25 s each on 16 vCPUs, summing to 1.7 min."]}}